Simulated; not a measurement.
{"formula": "BaCuCr2O8", "space_group": "P-1", "property": "band gap", "method": {"name": "HSE06, without phonons or spin–orbit coupling", "program": "dft", "known_error": "In our tests on nine magnetic oxides of copper, HSE06's gap was always wider than the measured one, by 1.4 eV on average."}, "notes": ["The least direct gap is taken within one spin.", "HSE06's band edges were sought on its k-mesh, at points where the ground state's bands lie at or near their edges, and where its own levels pointed to a narrower gap. So a place that symmetry doesn't fix is usually taken from those bands, and is only rough.", "Excitations within a partly filled d shell can absorb light far below this gap.", "Coordinates of k are in the reciprocal axes of the conventional cell.", "The remaining notes are on the crystal's structure and ground state.", "r²SCAN can choose the wrong magnetic order, or give one to a crystal that really has none."], "structure": {"cell": {"a": 4.948, "b": 4.98, "c": 7.794, "alpha": 88.6, "beta": 71.89, "gamma": 62.12}, "sites": [["Ba", "1a", 0, 0, 0], ["Cu", "1g", 0, 0.5, 0.5], ["Cr", "2i", 0.4981, 0.2602, 0.729], ["O", "2i", 0.1445, 0.748, 0.3394], ["O", "2i", 0.2219, 0.5356, 0.6579], ["O", "2i", 0.3587, 0.3293, 0.953], ["O", "2i", 0.4634, 0.0714, 0.3232]], "relaxed_in": "r²SCAN", "starting_structure": "a calculated one from the Alexandria database"}, "values": {"band_gap_eV": 3.17, "gap_type": "indirect, but nearly direct", "valence_top_at": "zone-boundary point k = (0, 0.5, 0)", "conduction_bottom_at": "near k = (0, 0.25, 0)", "least_direct_gap_eV": 3.19, "least_direct_gap_at": "zone-boundary point k = (0, 0.5, 0)", "sizes_of_the_largest_moments_within_atomic_spheres_μB": {"Cu": 0.77}}, "ground_state": {"method": "r²SCAN", "program": "dft", "energy_above_hull_meV_per_atom": 36, "band_gap_eV": 0.92, "magnetic_order": "ferromagnetic", "kind_of_order_is_decided_in_this_method": false}, "notes_on_the_results": {"notes": ["Both edges belong to the minority spin.", "The remaining notes are on the crystal's structure and ground state.", "The crystal's relaxation began in space group R-3 with 12 atoms in the primitive cell, and didn't keep that symmetry."]}, "run_times": {"this_property": ["HSE06 single point with band energies (12 atoms, 60 k-points, bands at 7 k-points, spin-polarised): 29 s on 16 vCPUs (AMD EPYC)."]}}